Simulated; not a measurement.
{"formula": "Na3HoBr6", "space_group": "R3", "property": "band gap", "method": {"name": "HSE06, without phonons or spin–orbit coupling", "program": "our DFT code"}, "notes": ["Real 4f levels can lie within the gap, and absorb light below it.", "Coordinates of k are in the reciprocal axes of the conventional cell.", "The remaining notes are on the crystal's structure and ground state.", "Ho is calculated as trivalent, with its 4f electrons held in the core, so their moment and levels are left out. Its PAW file is pslibrary's, regenerated with an added f projector that was set by agreement with VASP."], "caution": "The crystal's structure or ground state is in some doubt; see the notes after the results.", "structure": {"cell": {"a": 7.245, "c": 19.639}, "sites": [["Na", "3a", 0, 0, 0], ["Na", "3a", 0, 0, 0.1939], ["Na", "3a", 0, 0, 0.4929], ["Ho", "3a", 0, 0, 0.6867], ["Br", "9b", -0.0015, 0.3603, 0.4295], ["Br", "9b", 0.0323, 0.6701, 0.2655]], "relaxed_in": "r²SCAN+rVV10", "starting_structure": "a guess, made by putting other elements into another crystal's structure, and relaxing or resizing it with learned potentials"}, "values": {"band_gap_eV": 5.8, "gap_type": "indirect", "valence_top_at": "Γ", "conduction_bottom_at": "zone-boundary point k = (0, 0.5, 1)", "least_direct_gap_eV": 5.86, "least_direct_gap_at": "Γ"}, "ground_state": {"method": "r²SCAN+rVV10", "program": "our DFT code", "energy_above_hull_meV_per_atom": 6, "band_gap_eV": 5.06, "magnetic_order_without_4f_moments": "none"}, "notes_on_the_results": {"notes": ["The remaining notes are on the crystal's structure and ground state.", "Learned potentials relaxed some other structures of this formula and put them higher, and DFT didn't calculate them, so one may still be lower."], "on_the_method": {"known_error": "In our tests on ten ionic halides to which it gave 4 to 6 eV, HSE06 was 1.1 to 2.6 eV narrower than the measured band gap."}}, "run_times": {"this_property": ["Our DFT code, HSE06 single point with band energies (10 atoms, 25 k-points, bands at 3 k-points): 2.1 min on 16 vCPUs (Intel Xeon)."]}}